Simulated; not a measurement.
{"formula": "ZrNi", "space_group": "Cmcm", "property": "the formation energy and the cohesive energy", "method": {"name": "the RPA on formation and cohesion, starting from the crystal as relaxed in r²SCAN", "program": "VASP 6.6.1", "as_run": ["VASP calculated the energy by the RPA, with exact exchange, on r²SCAN's orbitals, for the structure that r²SCAN relaxed, and moved no atom."], "by_quantity": ["formation energy: RPA; from hcp Zr", "cohesive energy: RPA"], "in_general": "Exact exchange plus correlation in the random-phase approximation (RPA), on r²SCAN's orbitals, for the relaxed crystal, its elements and most free atoms, without vibrations. It takes metals and magnets. In our tests it missed 41 measured formation enthalpies by 0.05 eV per atom on average, and r²SCAN by 0.07. Twelve light insulators' cohesive energies were 0.1 to 0.4 eV per atom below the measurements in Goldzak et al. (2022). VASP gives the exchange and correlation energies. In a second check, our DFT code repeats them for the crystal and most elements, but no free atom. Our own scripts combine and extrapolate runs with several cutoffs, k-meshes, boxes and frozen cores.", "caveats": ["The error is judged from the changes with the k-mesh and from tests against a second program. The cohesive energy's error also has an allowance for the free atoms, which is largest, and partly a guess, for an open d shell. Both errors leave out the RPA's own error.", "The RPA's orbitals, r²SCAN's and not PBEsol's, were chosen here partly because they matched measured energies and volumes slightly better, in tests that may have included this crystal."]}, "notes": ["VASP calculated the energy by the RPA, with exact exchange, on r²SCAN's orbitals, for the structure that r²SCAN relaxed, and moved no atom.", "The error is judged from the changes with the k-mesh and from tests against a second program. The cohesive energy's error also has an allowance for the free atoms, which is largest, and partly a guess, for an open d shell. Both errors leave out the RPA's own error. Between two forms of one formula the elements cancel, which usually leaves an error of 0.01 to 0.025 eV per atom. The calculations went as far as 100 k-points for ZrNi."], "values": {"formation_energy_by_the_RPA_in_eV_per_atom": "-0.44 (from hcp Zr)", "cohesive_energy_by_the_RPA_in_eV_per_atom": 5.54}, "structure": {"cell": {"a": 3.266, "b": 10.022, "c": 4.044}, "sites": [["Zr", "4c", 0, 0.1381, 0.25], ["Ni", "4c", 0, 0.4169, 0.25]], "relaxed_in": "r²SCAN", "starting_structure": "a measured one from the Crystallography Open Database"}, "notes_on_the_results": {"notes": ["Formation energy by the RPA: −0.44 ± 0.04 eV per atom, from hcp Zr (space group P6_3/mmc) and ferromagnetic fcc Ni (space group Fm-3m), whose energies were found beforehand. r²SCAN makes the moments of metallic Ni too large, so the magnetic part of its energy is the RPA's on PBEsol's orbitals, which in VASP changes the metal's energy by only 0.001 eV for each Ni atom. Solid Zr and Ni are as r²SCAN+rVV10 relaxed them.", "r²SCAN itself gives a formation energy of −0.456 eV per atom, from ω-Zr (space group P6/mmm, lower in r²SCAN than its usual form). From the RPA's forms of the elements it would give about −0.46.", "Cohesive energy by the RPA: 5.54 ± 0.33 eV per atom, from free atoms, without zero-point motion. For comparison, it gives 5.9 ± 0.3 for hcp Zr and 4.3 ± 0.6 for ferromagnetic fcc Ni, in eV per atom.", "r²SCAN itself gives a cohesive energy of 5.63 eV per atom."], "on_the_method": {"uncertainty_of_the_calculation": {"formation energy": "0.04 eV per atom", "cohesive energy": "0.33 eV per atom"}}}, "run_times": {"this_calculation": ["Choice of k-meshes: 1 s on 4 vCPUs (AMD EPYC).", "VASP, r²SCAN ground state (4 atoms, 18×18×18 k-mesh): 9.6 min on 16 vCPUs (Intel Xeon).", "VASP, RPA@r²SCAN total energy with its ground state (4 atoms, 18 k-points, 460 eV cutoff, all bands, 307 eV response cutoff): 9.3 min on 32 vCPUs (Intel Xeon).", "VASP, RPA@r²SCAN total energy at reduced cutoffs with its ground state, 2 runs (4 atoms, 380 eV cutoff, bands to 215 eV, 147 eV response cutoff): 1.7 min (18 k-points) and 5.1 min (48 k-points) on 16 vCPUs (Intel Xeon).", "VASP, RPA@r²SCAN total energy at reduced cutoffs with its ground state (4 atoms, 100 k-points, 380 eV cutoff, bands to 215 eV, 147 eV response cutoff): 9.4 min on 32 vCPUs (AMD EPYC).", "Together these used 14 vCPU-hours."]}}